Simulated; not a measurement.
{"formula": "CrPSe3", "space_group": "P2_1/m", "property": "magnetic ground state among collinear orders", "method": {"name": "r²SCAN+rVV10", "program": "dft", "known_error": "On insulators without a U in our tests, it told rightly whether a magnet has a net moment or is an antiferromagnet in 124 of 135, missed measured ordered moments by 0.4 μB on average, and gave an order to 9 of 22 that really have none. Its competing phases and elements may have used one too. Put on one zero, their energies agreed within 0.13 meV per atom in nine of ten, but about one magnetic run in fifty ended in another state."}, "notes": ["The moments are spins alone, and a site's is that within a sphere whose radius is about 0.4 of its atom's shortest bond.", "A label such as P2 counts that element's sites, in the structure's order.", "Without a U, the gap in r²SCAN+rVV10 of a compound with moments on an open d shell can be several times too narrow."], "caution": "Some of these results are doubtful; see the notes after them.", "values": {"magnetic_order": "ferromagnetic", "kind_of_order_is_decided_in_this_method": false, "net_moment_μB_per_formula_unit": 3.0, "magnetisation_T": 0.31, "site_moments_μB": {"Cr": 2.86, "P2": 0.03, "Se1": -0.05, "Se2": -0.07, "Se3": -0.05, "Se4": -0.06}}, "measured": ["The measured magnetic order is antiferromagnetic, an incommensurate spin-density wave, at 25 K, by neutron diffraction, on a powder, for the crystal whose published structure has space group C2/m (Mallesh et al., arXiv:2210.15094, 2022).", "A real order can be non-collinear, or repeat over a longer distance than any of the few arrangements that are calculated.", "Measured on CrPSe3 (C2/m): ordered moment 3.2 μB (for Cr, 25 K, neutron powder diffraction)."], "structure": {"cell": {"a": 6.174, "b": 11.258, "c": 6.991, "beta": 112.96}, "sites": [["Cr", "4f", 0.2444, 0.0841, 0.4721], ["P", "2e", 0.6266, 0.25, 0.2246], ["P", "2e", 0.7849, 0.25, 0.5721], ["Se", "2e", 0.0032, 0.25, 0.2186], ["Se", "2e", 0.4976, 0.25, 0.6914], ["Se", "4f", 0.0199, 0.0936, 0.7123], ["Se", "4f", 0.4761, 0.0445, 0.2539]], "relaxed_in": "r²SCAN+rVV10", "starting_structure": "a calculated one from the Materials Project"}, "ground_state": {"method": "r²SCAN+rVV10", "program": "dft", "energy_above_hull_meV_per_atom": 26}, "notes_on_the_results": {"notes": ["By their coarse meshes of k-points, the list's energies can be several meV off.", "The runs in the list of orders had another structure, spin state or filling of the orbitals than the ground state, so their energies don't measure the coupling of its spins.", "The crystal's relaxation began in space group C2/m with 10 atoms in the primitive cell, and didn't keep that symmetry.", "The magnetic order is undecided, since an order that lay near or below parallel spins in rougher runs has no final run on this structure. The values are for the lowest that has one.", "This is the lowest state found from 26 collinear starts. The list's distances and energies, per Cr, are from rougher runs with fewer k-points, on one structure from earlier in the search, far from the final one. With the two compared states relaxed and with the full k-points, the best other state lies 18.7 meV per Cr higher. The best other state turns over less often than the simplest orders do, as with two layers up and two down. Against parallel spins, one of the simplest lies at +231 meV per Cr with the full k-points, and any that had only a rougher run may lie lower. The gap depends on the magnetic order: on the k-points of the final runs in r²SCAN+rVV10, an order with opposed spins at +18.7 meV per Cr has a gap about 0.5 eV wider than the given order's. The list leaves out further states, from +83 up.", "Parallel spins gain 225 meV per Cr by a distortion that changes the crystal's symmetry, to which an opposed order led.", "Another order, which lay 0.7 meV per Cr above parallel spins in the rougher runs, has no final run on this state's structure. So their lead may be smaller."]}}